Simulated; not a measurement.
{"formula": "C10H8BCl2N2", "space_group": "P-1", "property": "spin–orbit splittings at the band edges", "method": {"name": "r²SCAN with spin–orbit coupling", "program": "dft", "known_error": "In our tests on 11 semiconductors with no atom heavier than tellurium, r²SCAN's split-off energies were typically 5% under the measured ones (in Carrier and Wei, arXiv:cond-mat/0403409), while its gaps are usually too narrow, and its spin splittings have had only one test against measurement (Sakano et al., arXiv:1205.3005)."}, "notes": ["The bands, and so the gap, were made self-consistent with spin–orbit coupling, with no atom moved.", "The crystal has an inversion, which with time reversal keeps every level twofold, so no band's spins are split.", "Coordinates of k are in the reciprocal axes of the conventional cell."], "caution": "The crystal's structure or ground state is in some doubt; see the notes after the results.", "values": {"r²SCAN_gap_without_the_coupling_eV": 0.13, "r²SCAN_gap_with_the_coupling_eV": 0.13, "valence_top_at": "zone-boundary point k = (0, 0.5, 0.5)", "conduction_bottom_at": "zone-boundary point k = (0.5, 0, 0.5)", "valence_spin_splitting_meV": 0, "valence_spin_splitting_coefficient_α_eV_Å": 0, "conduction_spin_splitting_meV": 0, "conduction_spin_splitting_coefficient_α_eV_Å": 0}, "structure": {"cell": {"a": 6.831, "b": 8.61, "c": 9.281, "alpha": 68.48, "beta": 77.07, "gamma": 85.9}, "sites": [["C", "2i", 0.153, 0.2011, 0.3843], ["C", "2i", 0.1732, 0.3663, 0.3601], ["C", "2i", 0.1715, 0.1509, 0.2533], ["C", "2i", 0.2049, 0.2699, 0.1016], ["C", "2i", 0.2235, 0.4366, 0.0808], ["C", "2i", 0.2665, 0.5818, 0.9415], ["C", "2i", 0.2943, 0.6045, 0.7823], ["C", "2i", 0.33, 0.8713, 0.8752], ["C", "2i", 0.3421, 0.7623, 0.6691], ["C", "2i", 0.3608, 0.897, 0.7173], ["H", "2i", 0.1239, 0.1115, 0.5045], ["H", "2i", 0.1619, 0.4116, 0.4561], ["H", "2i", 0.1571, 0.0205, 0.2705], ["H", "2i", 0.2181, 0.2359, -0.0015], ["H", "2i", 0.278, 0.4986, 0.7494], ["H", "2i", 0.34, 0.9701, 0.9191], ["H", "2i", 0.3599, 0.7814, 0.5448], ["H", "2i", 0.3985, 1.0217, 0.6319], ["B", "2i", 0.2279, 0.6695, 0.1641], ["N", "2i", 0.2082, 0.4824, 0.2117], ["N", "2i", 0.284, 0.7172, 0.9857], ["Cl", "2i", 0.0221, 0.2333, 0.7754], ["Cl", "2i", 0.4138, 0.7346, 0.2511]], "relaxed_in": "r²SCAN+rVV10", "starting_structure": "a measured one from the Crystallography Open Database"}, "ground_state": {"method": "r²SCAN+rVV10", "program": "dft", "energy_above_hull_meV_per_atom": 233, "magnetic_order": "none"}, "notes_on_the_results": {"notes": ["Without the coupling, neither edge is a threefold level that lies clear of the other bands, so no split-off energy is given.", "The remaining notes are on the crystal's structure and ground state.", "In r²SCAN+rVV10, a gap as narrow as this crystal's is often half the real one, or less."]}, "run_times": {"this_property": ["r²SCAN single point, 2 runs (46 atoms): 7 s (24 k-points) and 15 s (96 k-points) on 16 vCPUs (AMD EPYC).", "r²SCAN single point with band energies, 3 runs (46 atoms, 45 k-points): from 12 s (bands at 30 k-points) to 23 s (bands at 185 k-points) on 16 vCPUs (AMD EPYC), summing to 55 s.", "r²SCAN+SOC single point with band energies (46 atoms, 36 k-points, with a search for the band edges over many further k-points): 26 s on 16 vCPUs (AMD EPYC).", "Together these used 27 vCPU-minutes."]}}